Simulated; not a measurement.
{"formula": "ZrRhCuSi2", "space_group": "I-4m2", "property": "band gap", "method": {"name": "HSE06, without phonons or spin–orbit coupling", "program": "dft", "known_error": "In our tests HSE06 closed several narrow gaps, of up to 0.3 eV, and an optical one of 0.75 eV. A zero can also be false where the real crystal has a lower symmetry."}, "values": {"band_gap_eV": 0.0}, "structure": {"cell": {"a": 3.777, "c": 10.322}, "sites": [["Zr", "2a", 0, 0, 0], ["Rh", "2c", 0, 0.5, 0.25], ["Cu", "2d", 0, 0.5, 0.75], ["Si", "4e", 0, 0, 0.3883]], "relaxed_in": "r²SCAN", "starting_structure": "a calculated one from the Open Quantum Materials Database"}, "ground_state": {"method": "r²SCAN", "program": "dft", "energy_above_hull_meV_per_atom": 0, "band_gap_eV": 0.0, "magnetic_order": "none"}, "run_times": {"this_property": ["HSE06 single point with band energies (5 atoms, 243 k-points, bands at 9 k-points): 20 s on 16 vCPUs (AMD EPYC)."]}}